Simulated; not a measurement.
{"formula": "Ag3NbS4", "space_group": "P-43m", "property": "relaxed structure and formation energy", "method": {"name": "r²SCAN+rVV10", "program": "our DFT code", "known_error": "On compounds with a large volume per atom in our tests, it missed measured formation enthalpies by 0.06 eV per atom and volumes by 1.7% on average. Its competing phases and elements may have used any of our builds. Put on one zero, their energies agreed within 0.13 meV per atom in nine of ten, but about one magnetic run in fifty ended in another state."}, "notes": ["A learned potential took the relaxation's first steps, and DFT finished it. No distortion of lower symmetry was looked for, except any that an order of spins or orbitals brings, so the crystal may be unstable against one.", "The hull is built from a list of measured and predicted phases of these elements, in the same method. Most of those were relaxed by a learned potential and then loosely by DFT, which in a few left the potential's cell as it was.", "In our tests the cohesive energies of 22 transition metals missed by 0.4 eV per atom on average, and a compound carries its elements' errors in proportion.", "The formation energy is relative to fcc Ag, bcc Nb and orthorhombic S₈.", "Our list of phases has no other structure of this formula, so none was compared.", "r²SCAN+rVV10 puts Cu's and Ag's filled d levels too high, so such a compound's gap is typically 0.6 to 1.1 eV too narrow, and can close."], "values": {"formation_energy_eV_per_atom": -0.507, "energy_above_hull_meV_per_atom": 41, "cohesive_energy_eV_per_atom": 4.08, "band_gap_eV": 1.84, "gap_is_direct": false, "least_direct_gap_eV": 2.17, "density_g_per_cm3": 4.21, "volume_Å3_per_atom": 26.84, "magnetic_order": "none", "dimensions_of_bonding": 3, "is_polar": false, "nearest_neighbours_Å": {"Nb–S": 2.34, "Ag–S": 2.52}, "neighbours": {"Ag": "4 S at 2.52 Å and 2 Nb at 2.99 Å [AgS₄ tetrahedron, angles 99 to 115°]", "Nb": "4 S at 2.34 Å and 6 Ag at 2.99 Å [NbS₄ tetrahedron]", "S": "1 Nb at 2.34 Å and 3 Ag at 2.52 Å"}, "lowest_mixture_of_other_formulas": [{"formula": "AgNbS3", "space_group": "Cmcm", "share_of_atoms": 0.625, "formation_energy_eV_per_atom": -0.812, "structure_is_by_analogy": true}, {"formula": "Ag2S", "space_group": "P2_1/c", "share_of_atoms": 0.375, "formation_energy_eV_per_atom": -0.107, "structure_is_from": "the Materials Project"}], "energy_above_that_mixture_meV_per_atom": 41}, "structure": {"cell": {"a": 5.988}, "sites": [["Ag", "3c", 0, 0.5, 0.5], ["Nb", "1b", 0.5, 0.5, 0.5], ["S", "4e", 0.2741, 0.2741, 0.2741]], "relaxed_in": "r²SCAN+rVV10", "before_relaxation": {"source": "a calculated one, made by putting other elements into a structure from the Materials Project or the Crystallography Open Database and relaxing it with the learned potential PET-OMat", "space_group": "P-43m", "cell": {"a": 6.079}, "sites": [["Ag", "3c", 0, 0.5, 0.5], ["Nb", "1b", 0.5, 0.5, 0.5], ["S", "4e", 0.2764, 0.2764, 0.2764]]}}, "repeats": [{"of": "relaxation and ground state", "report": ["VASP relaxed Ag₃NbS₄ again in r²SCAN+rVV10, from our DFT code's structure but with its own starting spins, with VASP's own PAW files and energies of the elements. Our DFT code's values are in brackets.", "It has space group P-43m, with a = 5.986 Å (5.988 Å), and no atom shifted by more than 0.001 Å within the cell.", "Formation energy: −0.512 eV per atom (−0.507).", "Volume: 26.82 Å³ per atom (26.84).", "Gap: 1.84 eV (1.84)."], "run_times": {"this_calculation": ["The learned potential PET-OMat, finite-difference Hessian to precondition DFT's relaxation (8 atoms): 12 s on 4 vCPUs (AMD EPYC)."]}}], "notes_on_the_results": {"notes": ["Through its 4 S, Ag shares edges with 2 Nb, and corners with 8 Ag (Ag–S–Ag 114°). Through its 4 S, Nb shares edges with 6 Ag.", "The relaxed crystal is itself among the listed phases, one built by analogy with a form of Cu₃NbS₄.", "No moments survive from a start with parallel spins.", "The band gap is indirect, from R to X. The least direct gap lies at a point near k = (0.5, 0.5, 0.33). Here k is in the reciprocal axes of the conventional cell."]}, "run_times": {"relaxation_and_ground_state": ["The learned potential PET-MAD, first guess at the structure, which DFT may not use (8 atoms): 13 s on 4 vCPUs (AMD EPYC).", "Our DFT code, r²SCAN+rVV10 single point, 2 runs (8 atoms): 14 s (54 k-points, spin-polarised) and 15 s (256 k-points) on 4 vCPUs (AMD EPYC).", "Our DFT code, r²SCAN+rVV10 relaxation (8 atoms, 54 k-points, 5 steps): 18 s on 4 vCPUs (AMD EPYC).", "Our DFT code, r²SCAN+rVV10 single point with band energies, 2 runs (8 atoms, 54 k-points): 12 s (bands at 13 k-points) and 15 s (bands at 19 k-points) on 4 vCPUs (AMD EPYC).", "Together these used 5.8 vCPU-minutes."]}}